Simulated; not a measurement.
{"formula": "Sr2Ir3PtAs4", "space_group": "P-4m2", "property": "orbital make-up of the electronic states", "method": {"name": "r²SCAN, with Löwdin's projections of the states", "program": "our DFT code", "known_error": "In our tests on 61 crystals, our DFT code and VASP agreed within 0.05 eV on a centre and 1 point on a share nine times in ten, but another choice of orbitals often changes a share by 10 to 60% of itself, and typically moves a centre by 0.1 eV, or by 0.3 for an early metal's d and 0.7 for a metal's p."}, "notes": ["Our DFT code projects the states on free atoms' orbitals, made orthogonal by Löwdin's method, and our own script averages over energy, so counts and shares are approximate.", "A shell's centre is the mean energy of the middle 80% of its filled states, over all its element's atoms, and its marks are the means around their 10% and 90% points. Its count includes its share of the bonds, so a formally empty shell has one too.", "Energies are from the Fermi level, and states are counted down to −12 eV, or −17 for As 4s and As 4p. A shell may have gaps between its marks, so its centre is a mean and needn't be a level. Weight in a distant band can pull a mark far out, and the centre too.", "Densities of states are of both spins, and are converged to about 5%, except beside narrow peaks and in dips. Those at the Fermi level are averaged over about 0.1 eV, so beside a steep edge they take in its tail.", "The rest of the states lies in shells that aren't named, such as most elements' outer s, or in no orbital, as between the atoms. Most metals' empty p shells aren't projected on, so their neighbours' counts and shares take in part of that weight.", "The empty d shell of Sr is projected on for the shares, and not for the counts.", "The d shell of Sr is wide enough to take in part of the neighbours' states, so its weight at the Fermi level can be too high.", "These states are calculated without spin–orbit coupling, which would split Ir 5d and Pt 5d."], "caution": "The crystal's structure or ground state is in some doubt; see the notes after the results.", "structure": {"cell": {"a": 4.4, "c": 9.875}, "sites": [["Sr", "2g", 0, 0.5, 0.2572], ["Ir", "1a", 0, 0, 0], ["Ir", "2g", 0, 0.5, 0.6134], ["Pt", "1b", 0.5, 0.5, 0], ["As", "1c", 0.5, 0.5, 0.5], ["As", "1d", 0, 0, 0.5], ["As", "2g", 0, 0.5, 0.8634]], "relaxed_in": "r²SCAN", "starting_structure": "a calculated one from the Alexandria database"}, "values": {"filled_shells": {"Ir 5d": {"electrons_per_atom": 8.1, "centre_eV": -3.0, "lower_mark_eV": -5.5, "upper_mark_eV": -1.0}, "Pt 5d": {"electrons_per_atom": 8.9, "centre_eV": -3.7, "lower_mark_eV": -5.6, "upper_mark_eV": -1.7}, "As 4s": {"electrons_per_atom": 1.7, "centre_eV": -12.08, "lower_mark_eV": -13.1, "upper_mark_eV": -6.3}, "As 4p": {"electrons_per_atom": 3.7, "centre_eV": -4.53, "lower_mark_eV": -6.7, "upper_mark_eV": -0.9}}, "states_at_the_fermi_level_per_eV_per_atom": 0.44, "mean_states_per_eV_per_atom_in_ranges_from_the_fermi_level": {"−1.5 to 0 eV": 0.55, "−0.3 to 0 eV": 0.48, "0 to 0.3 eV": 0.52, "0 to 1.5 eV": 0.38}, "shares_at_the_fermi_level_percent": {"Ir 5d": 37, "As 4p": 29, "Sr 4d": 13, "Pt 5d": 12, "As 4s": 2, "the rest": 7}, "states_at_the_fermi_level_per_eV_per_atom_of_its_element": {"Sr 4d": 0.28, "Ir 5d": 0.54, "Pt 5d": 0.53, "As 4s": 0.022, "As 4p": 0.32}}, "ground_state": {"method": "r²SCAN", "program": "our DFT code", "energy_above_hull_meV_per_atom": 110, "magnetic_order": "antiferromagnetic", "kind_of_order_is_decided_in_this_method": false}, "notes_on_the_results": {"notes": ["Within 1.5 eV of the Fermi level the density of states, per eV and atom and averaged over about 0.1 eV, is highest (0.67) at −0.55 eV. Within 1.5 eV of the Fermi level it is lowest (0.18) at +1.45 eV.", "The remaining notes are on the crystal's structure and ground state.", "The magnetic order is undecided, since the lowest states are too close to rank with confidence. DFT often gives a metal weak moments that the real one lacks, so this one's may not be real.", "The moments vanish in a run with spin–orbit coupling, so the magnetic order that is given may exist only without it."]}, "run_times": {"this_property": ["Our DFT code, r²SCAN single point with density of states, 2 runs (20 atoms, 144 k-points, 847-point k-mesh for the density of states, spin-polarised): 3.3 to 4.4 min each on 16 vCPUs (Intel Xeon).", "Of these, the runs added for the analysis of the shells (methods run: r²SCAN) used 53 vCPU-minutes.", "Of these, the runs added for the analysis of the Fermi level (methods run: r²SCAN) used 70 vCPU-minutes.", "A calculation may also rest on runs that weren't added for it."]}}